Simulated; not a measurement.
{"step": "CH2CHCH2* → CH2CHCH* + H*", "face": "δ-Ni₂Si(100)", "about": "Part of a network of reactions for the thermal atomic layer deposition of Ni2Si on itself. The slab was cut from the crystal at rev-vdW-DF2's lattice (a = 5.016, b = 3.715, c = 7.040 Å), and is 6.9 Å thick, with its lowest 44% of atoms held and Ni outermost. In rev-vdW-DF2 it had the lowest surface energy, by only 1 to 3%, of 57 endings of 9 low-index faces that aren't polar, each in its smallest cell, at chemical potentials midway between those of the film's equilibria with its two neighbouring solids. In rev-vdW-DF2's tests of this slab with Cl, CO and an adatom, a finer k-mesh than the energies' moved an energy of adsorption by up to 0.007 eV (0.5%), a wider cell (where the site was the same) by 0.009 eV (0.7%), and more held layers by 0.07 eV (5.0%), where the percentages are of those energies' mean size. The film is taken to be this form of the crystal, though it may grow in another, or be amorphous.", "method": "Plane-wave PAW DFT in our DFT code. rev-vdW-DF2 made the structures and vibrations, from starts that learned potentials proposed, and r²SCAN+rVV10, optB88-vdW and RPBE are single points on those structures. optB88-vdW is close kin to rev-vdW-DF2, so their agreement shows little, and RPBE has no dispersion, so it binds large fragments too weakly. A star marks what is adsorbed. Each fragment is alone in its cell on a clean face, where a film that grows is crowded and rough. Energies are electronic, with no zero-point energy unless they say so. The slab is Ni48Si24, with its lowest 32 atoms held, in a cell of 1.05 nm² by 22.5 Å, with a dipole correction. Its k-mesh is 2×2 shifted for structures and 3×3 for energies, which are extrapolated from a Gaussian smearing of 0.2 eV. Each energy had a search for lower electronic states. rev-vdW-DF2's also tested for a magnet, and the other methods have spin only where it found one. Wavenumbers are with the slab held still, so by the reduced mass the stretch of a bond to one of its atoms is too low, by up to about half where that atom is much the lighter. Reactants and products are each at their lowest found, and apart, from runs that aren't among those timed here. Atoms count as bonded within 1.22 times the sum of their covalent radii plus 0.1 Å, and hollows of different stacking aren't told apart.", "search": "The learned potential PET-MAD began 18 scans and 40 guesses with the bonds half made, and refined the lowest, which it also tried at 24 other places. Another learned potential climbed from 32 copies of the lowest tops. DFT tried 3 of the lowest paths, and a lower one may exist. Moves between sites and conformers are taken to be faster than the step. One calculator jumped between all these structures, which is the likely cause of any warning on its trajectory's energy.", "known_errors": ["Against 15 barriers of small molecules on Ru, Rh, Ir and NiAl, derived from measurements (three are those of functionals that match molecular beams, one of them RPBE), the mean absolute error was 0.41 eV (46% of the mean size) in rev-vdW-DF2, 0.50 (55%) in r²SCAN+rVV10, 0.35 (39%) in optB88-vdW and 0.16 (18%) in RPBE. On average rev-vdW-DF2 put the 7 from the gas 0.56 eV (77%) too low, the 5 splittings on the surface 0.29 eV (31%) too low and the 3 recombinations 0.28 eV (22%) too high. In rev-vdW-DF2, 29 differences between them of over 0.2 eV (0.87 on average) were 58% off, and 86% had the right sign. So rev-vdW-DF2 missed our pass mark (0.2 eV and 25%, with differences under 50% off and 85% right in sign). RPBE met it. Trends between faces are barely tested. No measured case had a halogen, a precursor or a large ligand, or was on Mo or a silicide.", "A random 162 steps were searched again on PET-MAD alone, about three times as hard and from another seed. In rev-vdW-DF2 its top was over 0.1 eV lower (about 14% of a typical barrier) in 24, and that much higher in 11. Only 10 of the lower ones were converged saddles that lead to the products, and those were at most 0.5 eV lower.", "As a test of the program alone, VASP made r²SCAN+rVV10 single points on the same structures for 1099 steps of smaller fragments without spin. Its barriers differed from our DFT code's by a mean 0.004 eV (0.6% of their mean size), and by at most 0.03."], "outcome": "The top is a saddle that was converged on DFT's forces, with a negative curvature along its mode. DFT relaxations from its two sides gave the structures before and after it. Those could stop at 0.05 eV/Å, so either may be a shelf and no true minimum.", "top_above_the_reactants_eV": {"rev-vdW-DF2": 0.92, "r²SCAN+rVV10": 0.92, "optB88-vdW": 0.98, "RPBE": 1.1, "range": "0.18 eV, 18% of their mean size (0.06 eV without RPBE)"}, "reaction_energy_eV": {"rev-vdW-DF2": 0.63, "r²SCAN+rVV10": 0.54, "optB88-vdW": 0.7, "RPBE": 0.73, "range": "0.19 eV, 29% of their mean size (0.16 eV without RPBE)", "signs": "agree"}, "rates": {"about": "By transition-state theory, at kT/h over the highest in free energy of the top and the two sides, with no tunnelling, diffusion or count of equivalent paths. Where two fragments meet, a constant is per site, and is to be multiplied by both coverages. The adsorbate's atoms vibrate harmonically on a rigid slab, with imaginary modes and those under 50 cm⁻¹ raised to that, which understates the entropy of what is loosely bound.", "°C": [200, 300, 400], "forward": {"rev-vdW-DF2_zero_point_change_to_the_top_eV": -0.17, "rev-vdW-DF2_prefactor_over_the_top_at_300_°C_per_s": "3.3e+12", "log10_rate_constant_per_s": {"rev-vdW-DF2": [4.4, 5.9, 7.0], "r²SCAN+rVV10": [4.5, 5.9, 7.0], "optB88-vdW": [3.8, 5.3, 6.5], "RPBE": [2.5, 4.3, 5.6], "range": [2.0, 1.6, 1.4], "range_without_RPBE": [0.7, 0.6, 0.5]}}, "backward": {"rev-vdW-DF2_zero_point_change_to_the_top_eV": -0.05, "rev-vdW-DF2_prefactor_over_the_top_at_300_°C_per_s": "1.2e+13", "log10_rate_constant_per_s": {"rev-vdW-DF2": [10.4, 11.0, 11.3], "r²SCAN+rVV10": [9.5, 10.2, 10.7], "optB88-vdW": [10.5, 11.0, 11.3], "RPBE": [9.6, 10.3, 10.7], "range": [1.0, 0.8, 0.6], "range_without_RPBE": [1.0, 0.8, 0.6]}}}, "in_rev-vdW-DF2": {"apart": {"CH2CHCH2*": "C to 1 Ni (×3)", "CH2CHCH*": "C to 1 Ni and 1 Si; C to 1 Ni (×2)", "H*": "H to 2 Ni"}, "along_the_path": {"before": {"eV_against_the_top_on_the_structures_mesh": -0.94, "parting_C6–H8_Å": 1.09, "bonded": "C to 1 Ni (×3)"}, "top": {"eV_against_the_top_on_the_structures_mesh": 0.0, "parting_C6–H8_Å": 1.99, "bonded": "C to 1 Ni (×2); C to 2 Ni; H to 1 Ni"}, "after": {"eV_against_the_top_on_the_structures_mesh": -0.32, "parting_C6–H8_Å": 2.64, "bonded": "C to 2 Ni (×2); C to 1 Ni; H to 2 Ni"}}, "at_the_top": {"bonds_to_the_slab_Å": {"C1–Ni(s)": [2.07], "C4–Ni(s)": [2.05], "C6–Ni(s)": [1.94, 2.11], "H8–Ni(s)": [1.48]}, "own_bonds_Å": {"C1–H2": 1.1, "C1–H3": 1.1, "C1–C4": 1.45, "C4–H5": 1.1, "C4–C6": 1.42, "C6–H7": 1.1}, "bader_charge_e": -0.42, "bader_charges_e": {"C1": -0.15, "H2": 0.04, "H3": 0.03, "C4": -0.1, "H5": 0.04, "C6": -0.24, "H7": 0.04, "H8": -0.09}, "work_function_eV": {"clean": 4.95, "with_it": 4.62}, "d_band_centre_of_the_bonded_atoms_when_clean_eV": -1.43, "largest_move_of_a_slab_atom_Å": 0.58, "wavenumbers_cm-1": "341i 78 167 268 284 343 397 455 546 677 781 870 931 965 1044 1181 1218 1371 1405 1896 2957 2994 3025 3047", "structure_Å": "C1 0.00 0.00 1.57; H2 -0.31 1.05 1.47; H3 0.91 -0.13 2.17; C4 -1.07 -0.93 1.89; H5 -0.86 -1.68 2.66; C6 -2.38 -0.90 1.36; H7 -3.10 -1.57 1.85; H8 -3.25 0.89 1.49; Ni(s) 0.82 -0.15 -0.33; Ni(s) -1.02 -1.84 0.06; Ni(s) -3.23 0.33 0.12"}}, "run_times": ["a search for a fragment's poses with the learned potential PET-MAD (80 atoms): 705 s on 16 vCPUs (AMD EPYC).", "a search for a step's saddles with the learned potential PET-MAD (80 atoms): 731 s on 16 vCPUs (AMD EPYC).", "rev-vdW-DF2 search for a saddle and its ends in our DFT code, with the learned potential PET-MAD choosing the steps (80 atoms): 681 s on 16 vCPUs (AMD EPYC).", "rev-vdW-DF2 relaxation of a slab in our DFT code (72 atoms): 23 s on 16 vCPUs (AMD EPYC).", "rev-vdW-DF2 single point on a slab in our DFT code, with a search for lower electronic states, 3 runs (72 to 80 atoms): 21 to 329 s each on 16 vCPUs (AMD EPYC, Intel Xeon).", "r²SCAN+rVV10 single point on a slab in our DFT code, with a search for lower electronic states, 2 runs (72 to 80 atoms): 89 to 359 s each on 16 vCPUs (AMD EPYC, Intel Xeon).", "optB88-vdW single point on a slab in our DFT code, with a search for lower electronic states, 2 runs (72 to 80 atoms): 32 to 50 s each on 16 vCPUs (AMD EPYC).", "RPBE single point on a slab in our DFT code, with a search for lower electronic states, 2 runs (72 to 80 atoms): 26 to 28 s each on 16 vCPUs (AMD EPYC).", "searches for saddles and their ends with a learned potential, and not DFT (80 atoms): 7 s on one shared H100.", "rev-vdW-DF2 force constants of an adsorbate by finite differences in our DFT code, 2 runs (80 atoms): 292 to 312 s each on 16 vCPUs (AMD EPYC)."]}